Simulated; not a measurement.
{"formula": "LaZnInSe3", "space_group": "P2_1/m", "property": "Bader charges", "method": {"name": "r²SCAN+rVV10, with Bader's analysis of the density", "program": "our DFT code", "known_error": "In our tests on over 100 crystals, our DFT code's and VASP's mean charges of an element differed by 0.01 e in the median, and by about 0.3 e at most, in perchlorates, where our DFT code's match a calculation with all the electrons."}, "notes": ["Sites are numbered by element in the order of the structure's list, and are given only where an element's atoms differ by 0.05 e or more.", "A Bader charge is not an oxidation state: in a salt it's usually smaller, and in an alloy it also counts how the atoms share the space.", "Our own script averages the atoms' charges, and gives any maximum of the density on a bond between two like atoms of a non-metal or metalloid to those atoms.", "The remaining notes are on the crystal's structure and ground state.", "The gap in r²SCAN+rVV10 is typically 20 to 30% too narrow, by our tests."], "caution": "The crystal's structure or ground state is in some doubt; see the notes after the results.", "values": {"mean_charges_e": {"La": 1.82, "Zn": 0.81, "In": 0.62, "Se": -1.08}, "charges_of_unlike_sites_e": {"Se1": -1.16, "Se2": -0.96, "Se3": -1.13}, "mean_basin_volumes_Å3": {"La": 21.9, "Zn": 13.9, "In": 30.4, "Se": 32.0}}, "structure": {"cell": {"a": 7.761, "b": 4.234, "c": 9.996, "beta": 99.1}, "sites": [["La", "2e", 0.2642, 0.25, 0.0857], ["Zn", "2e", 0.5384, 0.25, 0.6177], ["In", "2e", 0.8936, 0.25, 0.3414], ["Se", "2e", -0.0157, 0.25, 0.8402], ["Se", "2e", 0.3025, 0.25, 0.4156], ["Se", "2e", 0.459, 0.25, 0.8416]], "relaxed_in": "r²SCAN+rVV10", "starting_structure": "a calculated one from the Open Quantum Materials Database"}, "ground_state": {"method": "r²SCAN+rVV10", "program": "our DFT code", "energy_above_hull_meV_per_atom": 95, "magnetic_order": "none"}, "notes_on_the_results": {"notes": ["The remaining notes are on the crystal's structure and ground state.", "The crystal's relaxation moved far from the starting structure."]}, "run_times": {"this_property": ["Our DFT code, r²SCAN+rVV10 single point with Bader charges (12 atoms, 120 k-points): 21 s on 16 vCPUs (Intel Xeon)."]}}